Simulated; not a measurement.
{"formula": "VNi4Pt3", "space_group": "I4/mmm", "property": "optical response and colour of a metal", "method": {"name": "r²SCAN", "program": "dft", "known_error": "In our tests on 21 metals, its reflectance near 633 nm missed the measured one by 4 percentage points in the median, but by 19 to 28 in copper, TiN and AuAl₂, and in an earlier test by 38 in VN."}, "notes": ["The spectrum is that of independent particles, without local fields or spin–orbit coupling. The free electrons' damping isn't calculated, but taken as 0.1 eV. The transitions between bands are smeared by 0.1 eV, and their lifetimes, which would smooth peaks and dips, are left out.", "A reflectance is a flat surface's at normal incidence, and the colour is that of its mirror reflection in daylight. They and ε are means over polarisations. The film is free-standing and has that mean ε, and the sunlight is AM1.5G. The sphere is far smaller than the wavelength, and a value for a range is a mean over photon energy.", "These are the figures of the magnetic order that is given, and can change much with that order. The plasma energy and colour can be far off if the moments are false.", "The lowest plasmon is taken as the first energy at which ε₁ rises through zero with an ε₂ under 2, or under 5 if that zero is sharp. The strongest peak of energy loss can lie far higher. Over 8 eV ε₁ often grazes zero, so the plasmon can be many eV wide, and another zero could have counted. Its energy hasn't been tested against measurement.", "The remaining notes are on the crystal's structure and ground state.", "r²SCAN can give a metal moments that are too large, or that the real one lacks, and can choose the wrong order."], "caution": "The crystal's structure or ground state is in some doubt; see the notes after the results.", "structure": {"cell": {"a": 3.772, "c": 14.199}, "sites": [["V", "2a", 0, 0, 0], ["Ni", "8g", 0, 0.5, 0.1208], ["Pt", "2b", 0, 0, 0.5], ["Pt", "4e", 0, 0, 0.2522]], "relaxed_in": "r²SCAN", "starting_structure": "a calculated one from the Alexandria database"}, "values": {"unscreened_plasma_energy_of_free_electrons_eV": 4.05, "least_unscreened_plasma_energy_over_polarisations_eV": 3.41, "polarisation_of_plasmon_and_onset": "across c", "lowest_plasmon_eV": 23.02, "interband_onset_eV": null, "reflectance_percent": {"450 nm": 69, "550 nm": 70, "633 nm": 71, "650 nm": 71}, "permittivity_at_633_nm": {"ε1": -16, "ε2": 31}, "interband_ε2": {"0.5 eV": 164, "0.75 eV": 111, "1 eV": 69, "1.25 eV": 54, "1.5 eV": 47, "2 eV": 30, "3 eV": 14, "5 eV": 5.5}, "plasmonic_quality_−ε1/ε2_at_633_nm": 0.51, "colour_CIELAB": {"L*": 87, "a*": 1, "b*": 1, "C*": 1}, "sunlight_absorbed_by_an_opaque_piece_percent": 27, "daylight_through_a_10_nm_film_percent": 14, "width_of_hyperbolic_range_eV": 0.0, "absorption_of_a_small_sphere_in_water_um2_per_um3": {"400 to 700 nm": 10, "700 to 1350 nm": 2.6}, "mean_interband_ε2_from_800_to_2500_nm": 83}, "ground_state": {"method": "r²SCAN", "program": "dft", "energy_above_hull_meV_per_atom": 72, "magnetic_order": "ferrimagnetic", "kind_of_order_is_decided_in_this_method": false}, "notes_on_the_results": {"notes": ["The free electrons' plasma energy is 4.05 eV (4.3 across c and 3.4 along c). The plasmon is given for light polarised across c, where the crystal conducts best. That polarisation's ε₁ first rises through zero at 9.07 eV, but with an ε₂ of 3.2 that is too damped to count as a plasmon. With such a loss a zero counts only if its width is under a fifth of its energy, and this one's width is more than that energy. The lowest zero that is sharp, or has little loss, is the plasmon at 23.02 eV.", "For light polarised across c, the ε₂ of the transitions between bands is already over 1 at 0.3 eV, the lowest energy that is looked at, so no onset is given. A clear window, in which it stays under 1 just above the plasmon, is looked for only where the plasmon lies under 5 eV.", "The absorption of a small sphere of it in water has no strong, clear peak between 0.5 and 5 eV, but rises to 97 μm² per μm³ by 5 eV. The sphere's plasmon needs ε₁ near −3.5 and a small ε₂.", "From 0.35 eV to 0.55 eV, ε₁ is negative for one polarisation and positive for another, and that is the widest of several such stretches. But to count as hyperbolic it has to be larger in size than ε₂ in both, and no such range is 0.05 eV wide. Within that stretch it comes nearest at 0.44 eV, where ε is −52 + 199i across c and 26 + 163i along c.", "The remaining notes are on the crystal's structure and ground state.", "The magnetic order is undecided, since the lowest states are too close to rank with confidence."]}, "run_times": {"this_property": ["r²SCAN single point with independent-particle optics (8 atoms, 1,600 k-points, 144 bands, k·p interpolation between the k-points, spin-polarised): 2.0 min on 16 vCPUs (AMD EPYC)."]}}